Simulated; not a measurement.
{"series": "Ions by the loss of NMe2 from Zr(NMe2)₃₋ₙ(OH)ₙ, in the gas", "what_changes": "the number of NMe2 ligands that OH replaces, n", "about": "These values are gathered from the members' own records, and the series may have further members that aren't given here. A pair of members is compared in the methods that have both. The methods disagree on it if two put it in opposite orders, each by more than any stated margin, and it's otherwise too close to tell if one is within that margin. Signs are counted likewise. A percentage is null where the mean size is within the margin. Agreement between methods doesn't show that they're right.", "quantities": [{"quantity": "the threshold at 0 K of dissociative attachment, with the electron on what is lost, in eV", "methods_and_checks": ["A threshold is the least energy that an electron has to bring for the parts at rest, with no barrier or resonance calculated, and a negative one means that the step gives out energy. Single points in PySCF, in a triple-zeta basis with diffuse functions (quadruple zeta for CCSD(T)), on ωB97X-D3(BJ) structures, with a shared spin–orbit shift and, unless the value is vertical, zero-point energy. A member may never have been made. Each ion has the lowest form that any start reached. Other isomers weren't searched for, and may lie lower. Thresholds of attachment aren't checked against measurements."], "members": [{"member": "e⁻ + Zr(NMe2)3 → Zr(NMe2)2 + NMe2⁻", "note": "The methods disagree on the spin of Zr(NMe2)2: the triplet is lower in r²SCAN-D4, by up to 0.03 eV. The relaxed Zr(NMe2)2 is taken as the singlet in every method. In ωB97M-V, Zr(NMe2)2 is a mixture of spins (⟨S²⟩ is 0.52, against 0.00 for a pure singlet), and no energy is corrected for that.", "ωB97M-V": 3.38, "PBE0-D3(BJ)": 3.4, "r²SCAN-D4": 3.31, "B2GP-PLYP-D3(BJ)": 3.55}, {"member": "e⁻ + Zr(NMe2)2(OH) → Zr(NMe2)(OH) + NMe2⁻", "note": "The methods disagree on the spin of Zr(NMe2)(OH): the triplet is lower in PBE0-D3(BJ) and r²SCAN-D4, by up to 0.05 eV. The relaxed Zr(NMe2)(OH) is taken as the singlet in every method. In ωB97M-V, Zr(NMe2)(OH) is a mixture of spins (⟨S²⟩ is 0.56, against 0.00 for a pure singlet), and no energy is corrected for that.", "ωB97M-V": 3.44, "PBE0-D3(BJ)": 3.51, "r²SCAN-D4": 3.44, "B2GP-PLYP-D3(BJ)": 3.63}, {"member": "e⁻ + Zr(NMe2)(OH)2 → Zr(OH)2 + NMe2⁻", "note": "The methods disagree on the spin of Zr(OH)2: the singlet is lower in ωB97M-V, by up to 0.05 eV. The relaxed Zr(OH)2 is taken as the triplet in every method.", "ωB97M-V": 3.58, "PBE0-D3(BJ)": 3.53, "r²SCAN-D4": 3.47, "B2GP-PLYP-D3(BJ)": 3.67, "CCSD(T)": 3.66}], "agreement": {"margin": 0.05, "all methods": {"on_each_member's_sign": {"agree": 3, "disagree": 0}, "on_each_pair's_order": {"agree": 2, "disagree": 0, "too_close_to_tell": 1}}, "PBE0-D3(BJ) against ωB97M-V": {"on_each_member's_sign": {"agree": 3, "disagree": 0}, "on_each_pair's_order": {"agree": 2, "disagree": 0, "too_close_to_tell": 1}, "mean_difference": 0.0133, "mean_absolute_difference_as_percent_of_the_mean_size": 1.3, "mean_absolute_difference_in_changes_between_members_as_percent_of_their_mean_size": 60.0}, "r²SCAN-D4 against ωB97M-V": {"on_each_member's_sign": {"agree": 3, "disagree": 0}, "on_each_pair's_order": {"agree": 2, "disagree": 0, "too_close_to_tell": 1}, "mean_difference": -0.06, "mean_absolute_difference_as_percent_of_the_mean_size": 1.7, "mean_absolute_difference_in_changes_between_members_as_percent_of_their_mean_size": 55.0}, "B2GP-PLYP-D3(BJ) against ωB97M-V": {"on_each_member's_sign": {"agree": 3, "disagree": 0}, "on_each_pair's_order": {"agree": 2, "disagree": 0, "too_close_to_tell": 1}, "mean_difference": 0.15, "mean_absolute_difference_as_percent_of_the_mean_size": 4.3, "mean_absolute_difference_in_changes_between_members_as_percent_of_their_mean_size": 50.0}}}, {"quantity": "the threshold at 0 K of dissociative ionisation, in eV", "methods_and_checks": ["A threshold is the least energy that an electron has to bring for the parts at rest, with no barrier or resonance calculated, and a negative one means that the step gives out energy. Single points in PySCF, in a triple-zeta basis with diffuse functions (quadruple zeta for CCSD(T)), on ωB97X-D3(BJ) structures, with a shared spin–orbit shift and, unless the value is vertical, zero-point energy. A member may never have been made. Each ion has the lowest form that any start reached. Other isomers weren't searched for, and may lie lower. The check that follows covers only the members that are marked as within it. On 16 measured thresholds of dissociative ionisation (of halomethanes, three hydrides and three carbonyls), ωB97M-V is off by a mean of 0.25 eV (2.1%), which passes the limit of 3% that was set beforehand, as do its trends."], "members": [{"member": "e⁻ + Zr(NMe2)3 → Zr(NMe2)2⁺ + NMe2 + 2 e⁻", "ωB97M-V": 9.33, "PBE0-D3(BJ)": 9.2, "r²SCAN-D4": 9.14, "B2GP-PLYP-D3(BJ)": 9.34}, {"member": "e⁻ + Zr(NMe2)2(OH) → Zr(NMe2)(OH)⁺ + NMe2 + 2 e⁻", "ωB97M-V": 9.57, "PBE0-D3(BJ)": 9.49, "r²SCAN-D4": 9.39, "B2GP-PLYP-D3(BJ)": 9.66}, {"member": "e⁻ + Zr(NMe2)(OH)2 → Zr(OH)2⁺ + NMe2 + 2 e⁻", "ωB97M-V": 10.09, "PBE0-D3(BJ)": 10.04, "r²SCAN-D4": 9.97, "B2GP-PLYP-D3(BJ)": 10.26, "CCSD(T)": 10.33}], "agreement": {"margin": 0.05, "all methods": {"on_each_member's_sign": {"agree": 3, "disagree": 0}, "on_each_pair's_order": {"agree": 3, "disagree": 0}}, "PBE0-D3(BJ) against ωB97M-V": {"on_each_member's_sign": {"agree": 3, "disagree": 0}, "on_each_pair's_order": {"agree": 3, "disagree": 0}, "mean_difference": -0.0867, "mean_absolute_difference_as_percent_of_the_mean_size": 0.9, "mean_absolute_difference_in_changes_between_members_as_percent_of_their_mean_size": 10.5}, "r²SCAN-D4 against ωB97M-V": {"on_each_member's_sign": {"agree": 3, "disagree": 0}, "on_each_pair's_order": {"agree": 3, "disagree": 0}, "mean_difference": -0.163, "mean_absolute_difference_as_percent_of_the_mean_size": 1.7, "mean_absolute_difference_in_changes_between_members_as_percent_of_their_mean_size": 9.2}, "B2GP-PLYP-D3(BJ) against ωB97M-V": {"on_each_member's_sign": {"agree": 3, "disagree": 0}, "on_each_pair's_order": {"agree": 3, "disagree": 0}, "mean_difference": 0.09, "mean_absolute_difference_as_percent_of_the_mean_size": 0.9, "mean_absolute_difference_in_changes_between_members_as_percent_of_their_mean_size": 21.1}}}, {"quantity": "the threshold at 0 K of dissociative attachment, with the electron on what remains, in eV", "methods_and_checks": ["A threshold is the least energy that an electron has to bring for the parts at rest, with no barrier or resonance calculated, and a negative one means that the step gives out energy. Single points in PySCF, in a triple-zeta basis with diffuse functions (quadruple zeta for CCSD(T)), on ωB97X-D3(BJ) structures, with a shared spin–orbit shift and, unless the value is vertical, zero-point energy. A member may never have been made. Each ion has the lowest form that any start reached. Other isomers weren't searched for, and may lie lower. Thresholds of attachment aren't checked against measurements."], "members": [{"member": "e⁻ + Zr(NMe2)3 → Zr(NMe2)2⁻ + NMe2", "note": "In the reference determinant of B2GP-PLYP-D3(BJ), Zr(NMe2)2⁻ is a mixture of spins (⟨S²⟩ is 0.98, against 0.75 for a pure doublet), which makes B2GP-PLYP-D3(BJ) less sure.", "ωB97M-V": 3.49, "PBE0-D3(BJ)": 3.48, "r²SCAN-D4": 3.4, "B2GP-PLYP-D3(BJ)": 3.69}, {"member": "e⁻ + Zr(NMe2)2(OH) → Zr(NMe2)(OH)⁻ + NMe2", "note": "In the reference determinant of B2GP-PLYP-D3(BJ), Zr(NMe2)(OH)⁻ is a mixture of spins (⟨S²⟩ is 0.91, against 0.75 for a pure doublet), which makes B2GP-PLYP-D3(BJ) less sure.", "ωB97M-V": 3.44, "PBE0-D3(BJ)": 3.47, "r²SCAN-D4": 3.44, "B2GP-PLYP-D3(BJ)": 3.61}, {"member": "e⁻ + Zr(NMe2)(OH)2 → Zr(OH)2⁻ + NMe2", "ωB97M-V": 3.39, "PBE0-D3(BJ)": 3.48, "r²SCAN-D4": 3.46, "B2GP-PLYP-D3(BJ)": 3.55, "CCSD(T)": 3.44}], "agreement": {"margin": 0.05, "all methods": {"on_each_member's_sign": {"agree": 3, "disagree": 0}, "on_each_pair's_order": {"agree": 0, "disagree": 1, "too_close_to_tell": 2}}, "PBE0-D3(BJ) against ωB97M-V": {"on_each_member's_sign": {"agree": 3, "disagree": 0}, "on_each_pair's_order": {"agree": 0, "disagree": 0, "too_close_to_tell": 3}, "mean_difference": 0.0367, "mean_absolute_difference_as_percent_of_the_mean_size": 1.3, "mean_absolute_difference_in_changes_between_members_as_percent_of_their_mean_size": 100.0}, "r²SCAN-D4 against ωB97M-V": {"on_each_member's_sign": {"agree": 3, "disagree": 0}, "on_each_pair's_order": {"agree": 0, "disagree": 1, "too_close_to_tell": 2}, "mean_difference": -0.00667, "mean_absolute_difference_as_percent_of_the_mean_size": 1.6, "mean_absolute_difference_in_changes_between_members_as_percent_of_their_mean_size": 160.0}, "B2GP-PLYP-D3(BJ) against ωB97M-V": {"on_each_member's_sign": {"agree": 3, "disagree": 0}, "on_each_pair's_order": {"agree": 1, "disagree": 0, "too_close_to_tell": 2}, "mean_difference": 0.177, "mean_absolute_difference_as_percent_of_the_mean_size": 5.1, "mean_absolute_difference_in_changes_between_members_as_percent_of_their_mean_size": 40.0}}}]}